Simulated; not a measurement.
{"formula": "Sc2Rh2Zn", "space_group": "C2/c", "property": "electric field gradients and quadrupole couplings", "method": {"name": "r²SCAN", "program": "dft", "known_error": "In our tests on 74 crystals, 83 quadrupole couplings of various elements lay typically 10% from the measured ones, and within 25% four times in five, though small ones can be far off."}, "notes": ["The gradients are for atoms at rest. Vzz is the tensor's principal value of largest size. A coupling is the size of eQVzz/h, for the isotope's tabulated quadrupole moment Q (Stone, IAEA, INDC(NDS)-0833, 2021)."], "caution": "Some of these results are doubtful; see the notes after them.", "structure": {"cell": {"a": 9.84, "b": 5.023, "c": 7.427, "beta": 109.29}, "sites": [["Sc", "8f", 0.148, 0.1549, 0.1514], ["Rh", "8f", 0.1301, 0.3487, 0.5097], ["Zn", "4e", 0, 0.6808, 0.25]], "relaxed_in": "r²SCAN", "starting_structure": "a guess, made by putting other elements into a known structure and scaling its cell"}, "values": {"sites": {"Sc": {"Vzz_1e21_V_per_m2": 3.02, "asymmetry": 0.4, "Vzz_axis": "at 58° to its shortest bond (to Rh)", "isotope": "45Sc", "quadrupole_coupling_size_MHz": 16.1, "highest_NQR_line_MHz": 3.39}, "Rh": {"Vzz_1e21_V_per_m2": -15.2, "asymmetry": 0.6}, "Zn": {"Vzz_1e21_V_per_m2": -7.83, "asymmetry": 0.07, "isotope": "67Zn", "quadrupole_coupling_size_MHz": 23.1, "highest_NQR_line_MHz": 6.93}}}, "ground_state": {"method": "r²SCAN", "program": "dft", "energy_above_hull_meV_per_atom": 137, "magnetic_order": "none"}, "notes_on_the_results": {"notes": ["At Rh and Zn, a coarser mesh of k-points may change the gradient by up to a quarter, or by 0.04 × 10²¹ V/m² where it is small."]}, "run_times": {"this_property": ["r²SCAN single point with electric field gradients, 2 runs (10 atoms): 22 s (1,183 k-points) and 46 s (2,560 k-points) on 16 vCPUs (AMD EPYC)."]}}